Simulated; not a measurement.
{"formula": "ScBO3", "space_group": "R-3c", "property": "point defect", "of": {"defect": "N on O's site"}, "method": {"name": "r²SCAN supercell at one k-point, searched from several starting structures in PBEsol, corrected for its size, and set against HSE06's band edges", "program": "VASP 6.6.1, with our DFT code for the band edges and the permittivity, and pydefect 0.10.1 for the correction", "known_error": "Twenty-four acceptors' levels were 0.26 eV from measured ones on average, and mostly too deep; formation energies were 0.5 eV off for Schottky and Frenkel pairs, nearly all in halides, and a like calculation of neutral oxygen vacancies was 0.8 eV off."}, "notes": ["Charges from +3 to −1 were calculated, in a supercell of 80 atoms whose images lie 9.5 Å apart. There, at one mean-value k-point, away from Γ, VASP relaxed 15 defect structures with PBEsol, and then, with r²SCAN, the best at each charge that the defect held. A relaxation stops, often at its first step in the second functional, once it is predicted to gain under 4 meV more in the first or 8 meV in the second, and that gain is counted. One that runs out of steps may have up to 50 meV left. The size correction (after Kumagai and Oba) uses a static permittivity of 12.6 to 13.4 by axis.", "No charge more positive than +3 was calculated, though it may reach one, so a level may be missing, and the formation energy too high. Only the nearest neighbours are listed, so longer bonds may be left out. HSE06 often makes so wide a gap too narrow, by a few tenths of an eV or, in the widest, by over 2 eV, so levels may lie further from one edge or both than is given, and one just inside the true gap may be missed. The edges' error also passes into the formation energies of charged states, and of those with a shallow or localised carrier.", "The remaining notes are on the crystal's structure and ground state.", "The gap in r²SCAN is typically 20 to 30% too narrow, by our tests."], "caution": "Some of these results are doubtful; see the notes after them.", "structure": {"cell": {"a": 4.763, "c": 15.302}, "sites": [["Sc", "6b", 0, 0, 0], ["B", "6a", 0, 0, 0.25], ["O", "18e", 0.2893, 0, 0.25]], "relaxed_in": "r²SCAN", "starting_structure": "a measured one from the Crystallography Open Database"}, "values": {"host_band_gap_eV": 6.3, "stable_charges": [3, 2, 0, -1], "further_charges_may_be_stable": true, "transition_levels": [{"charges": "+3/+2", "above_valence_band_eV": 1.44, "below_conduction_band_eV": 4.86}, {"charges": "+2/0", "above_valence_band_eV": 1.6, "below_conduction_band_eV": 4.69}, {"charges": "0/-1", "above_valence_band_eV": 2.85, "below_conduction_band_eV": 3.45}], "formation_energy_with_fermi_level_at_valence_band_top_eV": {"+3": -1.91, "+2": -0.47, "+1": 1.18, "0": 2.74, "-1": 5.59}, "formation_energy_with_fermi_level_in_mid_gap_eV": 2.44, "growth_for_these_energies": {"favours_the_defect": "most", "chemical_potentials_from_elements_at_0_K_eV": {"N": -1.03, "O": -3.33}, "in_equilibrium_with": ["N₂ gas at 1000 K and 1 bar", "solid Sc₂O₃ from the Materials Project", "solid BN from the Materials Project"]}, "unpaired_electrons": {"+3": 0, "+2": 1, "0": 1, "-1": 0}, "capture_of_a_carrier": {"charge_before": 0, "captures": "electron", "zero_phonon_line_eV": 3.45, "relaxation_energy_eV": 1.24, "mean_phonon_energy_meV": 84, "huang_rhys_factor": 14.6, "classical_barrier_to_nonradiative_capture_eV": 0.99, "emission_peak_if_radiative_eV": 2.22, "emission_width_at_300_K_eV": 0.79}}, "ground_state": {"method": "r²SCAN", "program": "our DFT code", "energy_above_hull_meV_per_atom": 0, "magnetic_order": "none"}, "notes_on_the_results": {"notes": ["Aligned by the mean electrostatic potential, HSE06's valence-band top lies 0.82 eV below r²SCAN's, and its conduction-band bottom 0.64 eV above r²SCAN's, whose gap is 4.84 eV with the supercell's settings. Unless it is said below, a deep level stays put while those edges move, so its depth changes by that edge's shift.", "The level (+2/0) takes more than one electron at once, but there the charge +1 lies 0.05 eV higher, so near that a negative U isn't shown.", "At a charge of −1, it has 1 B at 1.40 Å and 2 Sc at 2.03 Å, where O had 1 B at 1.38 Å and 2 Sc at 2.13 Å. At a charge of 0, with one unpaired electron and 77% of the atoms' spin on one N, it has 1 B at 1.44 Å and 2 Sc at 2.18 Å, where O had 1 B at 1.38 Å and 2 Sc at 2.13 Å. At a charge of +2, with one unpaired electron and 62% of the atoms' spin on one N, it has 1 O at 1.38 Å, 1 B at 1.50 Å and 1 Sc at 2.26 Å, where O had 1 B at 1.38 Å and 2 Sc at 2.13 Å (of which 1 Sc is now 2.97 Å away), and lies 0.9 Å off the site, and one O atom has moved 0.8 Å towards the defect's site. At a charge of +3, it has 1 O at 1.28 Å and 1 B at 1.53 Å, where O had 1 B at 1.38 Å and 2 Sc at 2.13 Å (of which 2 Sc are now 2.39 to 3.80 Å away), and lies 1.5 Å off the site, and one B atom has moved 1.5 Å off its site.", "At a charge of 0 the defect can capture an electron from the conduction-band bottom, which frees 3.45 eV. The atoms then move, by 1.8 amu^½ Å in mass-weighted distance, and give 1.24 eV to phonons, so the emission peaks at 2.22 eV. Of that relaxation, 0.43 eV is the correction for the cell's size, mostly for the ions' polarisation beyond it. The motion and its forces are only those within the cell. By the forces that set off that motion, the phonons' mean energy is 84 meV, and so the Huang–Rhys factor is 15. That makes the band 0.76 eV wide at half its height in the cold, and 0.79 eV at 300 K. The two states' parabolas cross 0.99 eV up, which is the classical barrier to capture without light. Any error in HSE06's gap passes into these energies. Stiff modes rule the phonons' mean energy, so the Huang–Rhys factor is a lower bound. The electron is taken from its band's edge, though by this method it first traps itself in this crystal, by 0.46 eV, which would lower the zero-phonon line by as much. In our tests in GaN, this method's emission peaks were 0.15 to 0.9 eV too low.", "N₂ and O₂ are taken as no richer than at 1000 K and 1 bar, and all else is at 0 K. With the Fermi level less than 0.64 eV above the valence-band top, or less than 0.71 eV below the conduction-band bottom, its energy is below zero, so it would form until it had pushed the Fermi level back."]}, "run_times": {"this_property": ["Our DFT code, r²SCAN single point (10 atoms, 108 k-points): 5 s on 4 vCPUs (AMD EPYC).", "Our DFT code, HSE06 single point with band energies (10 atoms, 4×4×4 k-mesh, bands at 1 k-point): 11 s on 16 vCPUs (AMD EPYC).", "Our DFT code, r²SCAN single point with band energies (10 atoms, 196 k-points, bands at 4 k-points): 7 s on 4 vCPUs (AMD EPYC).", "Our DFT code, r²SCAN DFPT Γ-point phonons, permittivity and Born charges with their ground state (10 atoms, 108 k-points, further k-points of its own for the field's response): 11 s on 16 vCPUs (AMD EPYC).", "pydefect, finite-size charge corrections, 19 runs: 2 to 4 s each on 4 vCPUs, summing to 48 s.", "Its runs, timed or not, include those on the perfect crystal, and any on an element, but not those behind its hull of competing phases."]}}